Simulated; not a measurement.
{"material": "YAl₀.₂₅Lu₀.₇₅O₃/LaGa₀.₅Sc₀.₅O₃ on SrTiO₃(001)", "family": "junctions of perovskite oxides", "design": {"substrate": "SrTiO3", "face": "001", "first": "YAl0.25Lu0.75O3", "second": "LaGa0.5Sc0.5O3"}, "junction": "YAl₀.₂₅Lu₀.₇₅O₃/LaGa₀.₅Sc₀.₅O₃ on SrTiO₃(001)", "structure": "perovskite", "substrate": "SrTiO₃", "face": "(001)", "method": {"program": "dft", "version": "0.2.0 for most permittivities and relaxations of superlattices", "settings": "PAW at 520 eV. Each layer is relaxed in r²SCAN as a strained bulk crystal. Its band edges are those of a dielectric-dependent hybrid, which is PBE0 with its share of exact exchange set once to the inverse of the layer's electronic permittivity in r²SCAN. r²SCAN adds the shifts from a finer k-mesh and from spin–orbit coupling. The potentials at the atoms of an r²SCAN superlattice line up the two layers, whose middles are held while the interfaces relax, and the barriers are the mean of its two interfaces'."}, "check_against_measurements": {"summary": "The barrier for holes was compared with five measured junctions (Schafranek et al., 2011; Treske et al., 2015; Baniecki et al., 2017; Kim et al., 2019; Hoffmann et al., 2026), which are too few for a verdict. Two of the five are photoemission values that their authors think 0.3 and 0.4 eV too small, and two more junctions were left out since laboratories disagree. Its mean error was 0.58 eV in a value, more than the measured values' mean size of 0.34 eV, and 0.43 eV in a change between two junctions, which beats predicting no change (0.73 eV) only through one of the five. Two barriers calculated as 1.1 eV were measured as 0.16 and 0.30 eV, and one calculated as −0.54 eV as 0.15 eV. HSE06, which hadn't been chosen beforehand, did better on the same five, with 0.37 eV in a value and 0.16 eV in a change. The barrier for electrons did worse than predicting no change, with a mean error of 1.2 eV on six junctions, whose values were derived from valence offsets and gaps, or from tunnelling fits that their authors call underestimates (Kim et al., 2017 and 2019; Cho et al., 2021). Alloys and the gaps are unchecked.", "properties": {"barrier for holes": {"bar": "missed, with too few cases, an error in a change of 0.43 eV, against a bar of 0.35 and 0.73 for predicting no change, and an error in a value of 0.58 eV, against a bar of 0.17", "least_change_taken_as_resolved": "0.75 eV"}}, "failed": {"barrier for electrons": "an error in a change of 0.83 eV, against a bar of 0.13 and 0.27 for predicting no change"}}, "warnings": "An alloy is one small ordered cell, the interfaces are undoped, and the atoms don't vibrate. Whether a layer could be grown, or would relax its strain, separate or take another structure, is untested. Each bulk layer keeps a centre of inversion, so a ferroelectric is calculated unpolarised. The superlattice's free planes can polarise. In five junctions with a titanate, barring their moves in the plane changed the r²SCAN line-up by up to 0.05 eV. Relaxed in the DFT code's r²SCAN, eleven alloys' lattice constants lay from 0.1% below to 0.8% above the interpolated ones, so an alloy's strains can be out by that much. Two B cations in equal amounts are in rock-salt order, whose gap may be far from a random alloy's. The layers share an AO plane at one interface and a BO₂ plane at the other, and the barriers are the mean of the two. Those planes leave no charge even where the cations' valences differ, so any electron gas is left out.", "definitions": "The barrier for electrons is the second layer's conduction edge less the first's, and that for holes is the first's valence edge less the second's. Of the four methods, the last is the result, and the only one that the check against measurements speaks of. The substrate only sets the lattice in the plane. Strain is positive under tension, against a lattice that in an alloy is interpolated linearly between calculated ones.", "barriers_from_the_first_layer_into_the_second_eV": {"r²SCAN": {"electrons": -0.453, "holes": 0.793}, "HSE06": {"electrons": 0.055, "holes": 0.418}, "dielectric-dependent hybrid": {"electrons": -0.053, "holes": 0.249}, "that hybrid with spin–orbit coupling": {"electrons": -0.044, "holes": 0.439}}, "calculated_alignment": "between straddling and staggered, as one barrier is under 0.1 eV", "layers": [{"material": "YAl₀.₂₅Lu₀.₇₅O₃", "is_an_ordered_model_of_an_alloy": true, "strains_along_the_cell_vectors_in_the_plane_percent": [-1.8, -1.8], "principal_strains_in_the_plane_percent": [-1.8, -1.8], "strain_along_the_growth_percent": 3.74, "mean_bonds_A": {"Al–O": 1.977, "Lu–O": 2.189}, "warning": "The spin–orbit shift of a valence edge with Lu 4f in it is r²SCAN's, and is too large. In LaLuO₃ the DFT code gives 0.21 eV in r²SCAN, and 0.04 eV in the hybrid itself.", "mean_B_O_B_angles_degrees": {"in the plane": 138.3, "across the plane": 136.7}, "electronic_permittivity_r2scan": 4.08, "share_of_exact_exchange": 0.245, "orbitals_of_the_edges_r2scan": {"valence": {"O 2p": 0.651, "Lu 5p": 0.009, "Lu 4f": 0.317, "Y 4d": 0.02}, "conduction": {"O 2s": 0.194, "O 2p": 0.076, "Al 3s": 0.026, "Lu 5s": 0.009, "Lu 6s": 0.126, "Lu 5d": 0.099, "Y 4s": 0.01, "Y 5s": 0.277, "Y 4d": 0.183}}, "gap_eV": {"r²SCAN": 4.541, "HSE06": 5.829, "dielectric-dependent hybrid": 6.511, "that hybrid with spin–orbit coupling": 6.316}, "structure_before_relaxing_A": {"symbols": ["O", "O", "O", "O", "O", "O", "O", "O", "O", "O", "O", "O", "Al", "Lu", "Lu", "Lu", "Y", "Y", "Y", "Y"], "cell": [[5.524, 0.0, 0.0], [0.0, 5.524, 0.0], [0.0, 0.0, 8.041952]], "positions": [[1.2429, 1.5191, -0.201048], [4.0049, 1.2429, 0.201048], [1.5191, 4.2811, -0.201048], [4.2811, 4.0049, 0.201048], [0.276202, 0.0, 2.010488], [2.485798, 2.762, 2.010488], [1.2429, 1.5191, 4.222024], [4.0049, 1.2429, 3.819929], [1.5191, 4.2811, 4.222024], [4.2811, 4.0049, 3.819929], [-0.276202, 0.0, 6.031464], [3.038202, 2.762, 6.031464], [0.0, 0.0, 0.0], [2.762, 2.762, 0.0], [0.0, 0.0, 4.020976], [2.762, 2.762, 4.020976], [2.762, 0.0, 2.010488], [0.0, 2.762, 2.010488], [2.762, 0.0, 6.031464], [0.0, 2.762, 6.031464]]}, "structure_after_relaxing_A": {"symbols": ["O", "O", "O", "O", "O", "O", "O", "O", "O", "O", "O", "O", "Al", "Lu", "Lu", "Lu", "Y", "Y", "Y", "Y"], "cell": [[5.524, 0.0, 0.0], [0.0, 5.524, 0.0], [0.129245, -0.097904, 8.252572]], "positions": [[1.112979, 1.47775, 7.783458], [4.010004, 1.029089, 0.489508], [1.643241, 4.397007, 7.763064], [4.540266, 3.948346, 0.469114], [0.785905, 0.293187, 1.947271], [2.051402, 3.080477, 2.054562], [1.150308, 1.621591, 4.901421], [3.901718, 1.037078, 3.364253], [1.751527, 4.389018, 4.888319], [4.502937, 3.804505, 3.351151], [4.867339, -0.391091, 6.305301], [3.601843, 2.345619, 6.19801], [0.0, 0.0, -0.0], [2.762, 2.762, -0.0], [0.064622, -0.048952, 4.126286], [2.826622, 2.713048, 4.126286], [2.954179, -0.311478, 1.950303], [-0.070484, 2.412893, 1.9041], [2.699065, 0.213574, 6.302269], [0.199729, 3.013203, 6.348472]]}}, {"material": "LaGa₀.₅Sc₀.₅O₃", "is_an_ordered_model_of_an_alloy": true, "strains_along_the_cell_vectors_in_the_plane_percent": [-1.73, -1.73], "principal_strains_in_the_plane_percent": [-1.73, -1.73], "strain_along_the_growth_percent": 1.63, "mean_bonds_A": {"Ga–O": 1.982, "Sc–O": 2.071}, "mean_B_O_B_angles_degrees": {"in the plane": 153.6, "across the plane": 155.1}, "electronic_permittivity_r2scan": 4.63, "share_of_exact_exchange": 0.216, "orbitals_of_the_edges_r2scan": {"valence": {"O 2p": 0.953, "Ga 3d": 0.009, "La 5p": 0.021, "La 5d": 0.012}, "conduction": {"O 2s": 0.009, "O 2p": 0.023, "Sc 3d": 0.285, "La 5d": 0.18, "La 4f": 0.498}}, "gap_eV": {"r²SCAN": 4.88, "HSE06": 6.302, "dielectric-dependent hybrid": 6.707, "that hybrid with spin–orbit coupling": 6.711}, "structure_before_relaxing_A": {"symbols": ["O", "O", "O", "O", "O", "O", "O", "O", "O", "O", "O", "O", "Ga", "Sc", "Sc", "Ga", "La", "La", "La", "La"], "cell": [[5.524, 0.0, 0.0], [0.0, 5.524, 0.0], [0.0, 0.0, 8.032458]], "positions": [[1.2429, 1.5191, -0.200819], [4.0049, 1.2429, 0.200819], [1.5191, 4.2811, -0.200819], [4.2811, 4.0049, 0.200819], [0.27619, 0.0, 2.008114], [2.48581, 2.762, 2.008114], [1.2429, 1.5191, 4.217048], [4.0049, 1.2429, 3.81541], [1.5191, 4.2811, 4.217048], [4.2811, 4.0049, 3.81541], [-0.27619, 0.0, 6.024343], [3.03819, 2.762, 6.024343], [0.0, 0.0, 0.0], [2.762, 2.762, 0.0], [0.0, 0.0, 4.016229], [2.762, 2.762, 4.016229], [2.762, 0.0, 2.008114], [0.0, 2.762, 2.008114], [2.762, 0.0, 6.024343], [0.0, 2.762, 6.024343]]}, "structure_after_relaxing_A": {"symbols": ["O", "O", "O", "O", "O", "O", "O", "O", "O", "O", "O", "O", "Ga", "Sc", "Sc", "Ga", "La", "La", "La", "La"], "cell": [[5.524, 0.0, 0.0], [0.0, 5.524, 0.0], [0.052144, 0.0, 8.078818]], "positions": [[1.181517, 1.560957, 7.733944], [3.978687, 1.138809, 0.351303], [1.597457, 4.385191, 7.727514], [4.394627, 3.963043, 0.344874], [0.450951, 0.084477, 1.984826], [2.337121, 2.846477, 2.054583], [1.24276, 1.623191, 4.390712], [3.917445, 1.201043, 3.694535], [1.658699, 4.322957, 4.384283], [4.333385, 3.900809, 3.688106], [5.125193, -0.084477, 6.093992], [3.239023, 2.677523, 6.024235], [-0.0, -0.0, -0.0], [2.762, 2.762, 0.0], [0.026072, -0.0, 4.039409], [2.788072, 2.762, 4.039409], [2.822509, -0.169903, 2.030172], [-0.034437, 2.592097, 2.009237], [2.753635, 0.169903, 6.048646], [0.086581, 2.931903, 6.069581]]}}], "superlattice": {"thicknesses_A": {"LaGa₀.₅Sc₀.₅O₃": 22.2, "YAl₀.₂₅Lu₀.₇₅O₃": 26.8}, "atoms_held": [1, 3, 6, 8, 11, 14, 17, 20, 23, 26, 29, 31, 34, 36, 39, 42, 45, 48, 51, 53, 56, 59, 63, 66, 70, 73, 76, 79, 82, 85, 89, 92, 95, 98, 102, 105, 108, 111, 115, 118], "structure_before_relaxing_A": {"symbols": ["O", "O", "O", "O", "O", "O", "O", "O", "O", "O", "O", "O", "O", "O", "O", "O", "O", "O", "O", "O", "O", "O", "O", "O", "O", "O", "O", "O", "O", "O", "O", "O", "O", "Ga", "Ga", "Ga", "Sc", "Sc", "Sc", "Sc", "Sc", "Ga", "Ga", "Ga", "La", "La", "La", "La", "La", "La", "La", "La", "La", "La", "La", "O", "O", "O", "O", "O", "O", "O", "O", "O", "O", "O", "O", "O", "O", "O", "O", "O", "O", "O", "O", "O", "O", "O", "O", "O", "O", "O", "O", "O", "O", "O", "O", "O", "O", "O", "O", "O", "O", "O", "Al", "Al", "Al", "Lu", "Lu", "Lu", "Lu", "Lu", "Lu", "Lu", "Lu", "Lu", "Lu", "Y", "Y", "Y", "Y", "Y", "Y", "Y", "Y", "Y", "Y", "Y", "Y", "Y"], "cell": [[5.524, 0.0, 0.0], [0.0, 5.524, 0.0], [0.563442, -0.318188, 49.037609]], "positions": [[1.692815, 1.242769, 48.692735], [1.181517, 1.560957, 7.733944], [1.233661, 1.560957, 15.812762], [4.030831, 1.138809, 8.430121], [4.082975, 1.138809, 16.508939], [2.108755, 4.067003, 48.686305], [1.597457, 4.385191, 7.727514], [1.649601, 4.385191, 15.806332], [4.446771, 3.963043, 8.423692], [4.498915, 3.963043, 16.50251], [0.450951, 0.084477, 1.984826], [0.503095, 0.084477, 10.063644], [0.555239, 0.084477, 18.142462], [2.337121, 2.846477, 2.054583], [2.389265, 2.846477, 10.133401], [2.441409, 2.846477, 18.212219], [1.24276, 1.623191, 4.390712], [1.294904, 1.623191, 12.46953], [1.347048, 1.623191, 20.548348], [3.917445, 1.201043, 3.694535], [3.969589, 1.201043, 11.773353], [4.021733, 1.201043, 19.852171], [1.658699, 4.322957, 4.384283], [1.710843, 4.322957, 12.463101], [1.762987, 4.322957, 20.541919], [4.333385, 3.900809, 3.688106], [4.385529, 3.900809, 11.766924], [4.437673, 3.900809, 19.845742], [5.125193, 5.439523, 6.093992], [5.177337, -0.084477, 14.17281], [3.239023, 2.677523, 6.024235], [3.291167, 2.677523, 14.103053], [3.343311, 2.677523, 22.181871], [-0.0, 0.0, 0.0], [5.576144, 0.0, 8.078818], [5.628288, 0.0, 16.157636], [2.814144, 2.762, 8.078818], [2.866288, 2.762, 16.157636], [5.550072, 0.0, 4.039409], [5.602216, 0.0, 12.118227], [5.65436, 0.0, 20.197045], [2.788072, 2.762, 4.039409], [2.840216, 2.762, 12.118227], [2.89236, 2.762, 20.197045], [2.822509, 5.354097, 2.030172], [2.874653, 5.354097, 10.10899], [2.926797, 5.354097, 18.187808], [5.489563, 2.592097, 2.009237], [5.541707, 2.592097, 10.088055], [5.593851, 2.592097, 18.166873], [2.753635, 0.169903, 6.048646], [2.805779, 0.169903, 14.127464], [0.086581, 2.931903, 6.069581], [5.662725, 2.931903, 14.148399], [5.714869, 2.931903, 22.227217], [1.159441, 1.551178, 23.810778], [1.288686, 1.453274, 32.063351], [1.417931, 1.35537, 40.315922], [4.185711, 1.004613, 24.769401], [4.314956, 0.906709, 33.021973], [4.444201, 0.808805, 41.274545], [4.010004, 1.029089, 0.489508], [1.689703, 4.470435, 23.790384], [1.818948, 4.372531, 32.042957], [1.948193, 4.274627, 40.295528], [4.715973, 3.92387, 24.749006], [4.845218, 3.825966, 33.001579], [4.974463, 3.728062, 41.25415], [4.540266, 3.948346, 0.469114], [0.961612, 0.268711, 26.227164], [1.090857, 0.170807, 34.479736], [1.220102, 0.072903, 42.732308], [2.227109, 3.056001, 26.334454], [2.356354, 2.958097, 34.587027], [2.485599, 2.860193, 42.839598], [1.326015, 1.597115, 29.181313], [1.45526, 1.499211, 37.433886], [1.584505, 1.401307, 45.686458], [4.077425, 1.012602, 27.644146], [4.20667, 0.914698, 35.896718], [4.335915, 0.816794, 44.14929], [1.927234, 4.364542, 29.168212], [2.056479, 4.266638, 37.420784], [2.185724, 4.168734, 45.673356], [4.678644, 3.780029, 27.631044], [4.807889, 3.682125, 35.883616], [4.937134, 3.584221, 44.136188], [4.913801, 5.206337, 22.332622], [5.043046, 5.108433, 30.585194], [5.172291, 5.010529, 38.837766], [5.301536, 4.912625, 47.090338], [3.77755, 2.321143, 30.477903], [3.906795, 2.223239, 38.730474], [4.03604, 2.125335, 46.983046], [5.699707, -0.024476, 24.279892], [5.828952, -0.12238, 32.532465], [5.958197, -0.220284, 40.785037], [2.937707, 2.737524, 24.279892], [3.066952, 2.63962, 32.532465], [3.196197, 2.541716, 40.785037], [2.762, 2.762, 0.0], [5.764329, -0.073428, 28.406179], [5.893574, -0.171332, 36.65875], [6.022819, -0.269236, 44.911322], [3.002329, 2.688572, 28.406179], [3.131574, 2.590668, 36.65875], [3.260819, 2.492764, 44.911322], [3.129886, 5.188046, 26.230196], [3.259131, 5.090142, 34.482768], [3.388376, 4.992238, 42.735339], [5.629223, 2.388417, 26.183993], [5.758468, 2.290513, 34.436564], [5.887713, 2.192609, 42.689136], [2.745527, 0.287002, 22.32959], [2.874772, 0.189098, 30.582162], [3.004017, 0.091194, 38.834734], [3.133262, -0.00671, 47.087306], [0.375436, 2.988727, 30.628365], [0.504681, 2.890823, 38.880937], [0.633926, 2.792919, 47.133509]]}, "structure_after_relaxing_A": {"symbols": ["O", "O", "O", "O", "O", "O", "O", "O", "O", "O", "O", "O", "O", "O", "O", "O", "O", "O", "O", "O", "O", "O", "O", "O", "O", "O", "O", "O", "O", "O", "O", "O", "O", "Ga", "Ga", "Ga", "Sc", "Sc", "Sc", "Sc", "Sc", "Ga", "Ga", "Ga", "La", "La", "La", "La", "La", "La", "La", "La", "La", "La", "La", "O", "O", "O", "O", "O", "O", "O", "O", "O", "O", "O", "O", "O", "O", "O", "O", "O", "O", "O", "O", "O", "O", "O", "O", "O", "O", "O", "O", "O", "O", "O", "O", "O", "O", "O", "O", "O", "O", "O", "Al", "Al", "Al", "Lu", "Lu", "Lu", "Lu", "Lu", "Lu", "Lu", "Lu", "Lu", "Lu", "Y", "Y", "Y", "Y", "Y", "Y", "Y", "Y", "Y", "Y", "Y", "Y", "Y"], "cell": [[5.524, 0.0, 0.0], [0.0, 5.524, 0.0], [0.563442, -0.318188, 49.037609]], "positions": [[1.564408, 1.283072, 48.552759], [1.181517, 1.560957, 7.733944], [1.230395, 1.554226, 15.826899], [4.030831, 1.138809, 8.430121], [4.077767, 1.129648, 16.519139], [2.083634, 4.164493, 48.532241], [1.597457, 4.385191, 7.727514], [1.646035, 4.377945, 15.807701], [4.446771, 3.963043, 8.423692], [4.498374, 3.951473, 16.504154], [0.477487, 0.115374, 1.992412], [0.503095, 0.084477, 10.063644], [0.550288, 0.067125, 18.172085], [2.329592, 2.853797, 2.083006], [2.389265, 2.846477, 10.133401], [2.435554, 2.855104, 18.240191], [1.252392, 1.610751, 4.412427], [1.294904, 1.623191, 12.46953], [1.351037, 1.605282, 20.578096], [3.923153, 1.196921, 3.731151], [3.969589, 1.201043, 11.773353], [4.001153, 1.15949, 19.855801], [1.656918, 4.314149, 4.40978], [1.710843, 4.322957, 12.463101], [1.827206, 4.37561, 20.634417], [4.338619, 3.89404, 3.720276], [4.385529, 3.900809, 11.766924], [4.480118, 3.854208, 19.85359], [5.12735, 5.438157, 6.105218], [5.177337, -0.084477, 14.17281], [3.239996, 2.677572, 6.036748], [3.291167, 2.677523, 14.103053], [3.377225, 2.521393, 22.151879], [-0.084724, 0.02274, -0.086941], [5.576144, 0.0, 8.078818], [5.625736, -0.011152, 16.170719], [2.814144, 2.762, 8.078818], [2.864, 2.757463, 16.166057], [5.557278, -0.008751, 4.052768], [5.602216, 0.0, 12.118227], [5.632573, -0.006688, 20.25241], [2.788798, 2.757385, 4.064632], [2.840216, 2.762, 12.118227], [2.904053, 2.761596, 20.224993], [2.813412, 5.345895, 2.100169], [2.874653, 5.354097, 10.10899], [2.918805, 5.34029, 18.209285], [5.493936, 2.556397, 2.055082], [5.541707, 2.592097, 10.088055], [5.588245, 2.563323, 18.165979], [2.759762, 0.168669, 6.066193], [2.805779, 0.169903, 14.127464], [0.085522, 2.930318, 6.079622], [5.662725, 2.931903, 14.148399], [5.718583, 2.972051, 22.211078], [1.2329, 1.523614, 23.77721], [1.288686, 1.453274, 32.063351], [1.413496, 1.355616, 40.306664], [4.25435, 1.063742, 24.706123], [4.314956, 0.906709, 33.021973], [4.435813, 0.80495, 41.248077], [3.899937, 1.028522, 0.413086], [1.765992, 4.51488, 23.698518], [1.818948, 4.372531, 32.042957], [1.946851, 4.274422, 40.288145], [4.742277, 3.957532, 24.679363], [4.845218, 3.825966, 33.001579], [4.969628, 3.724436, 41.231074], [4.531361, 3.904903, 0.381979], [0.997804, 0.289267, 26.197298], [1.090857, 0.170807, 34.479736], [1.214341, 0.071166, 42.703074], [2.217936, 3.09769, 26.304001], [2.356354, 2.958097, 34.587027], [2.46979, 2.862591, 42.822249], [1.336267, 1.60256, 29.164769], [1.45526, 1.499211, 37.433886], [1.594292, 1.379555, 45.673088], [4.106445, 1.054602, 27.581445], [4.20667, 0.914698, 35.896718], [4.337337, 0.828626, 44.102832], [1.913079, 4.361154, 29.17264], [2.056479, 4.266638, 37.420784], [2.154891, 4.146675, 45.66747], [4.659467, 3.820928, 27.572699], [4.807889, 3.682125, 35.883616], [4.917603, 3.592393, 44.09008], [5.052051, 5.394657, 22.304669], [5.037182, 5.109319, 30.563616], [5.172291, 5.010529, 38.837766], [5.250004, 4.894904, 46.987468], [3.777541, 2.326238, 30.462146], [3.906795, 2.223239, 38.730474], [4.054731, 2.110801, 46.929988], [5.772644, -0.011897, 24.230386], [5.828952, -0.12238, 32.532465], [5.952658, -0.22161, 40.766328], [2.917194, 2.75096, 24.263819], [3.066952, 2.63962, 32.532465], [3.190573, 2.540215, 40.774082], [2.789756, 2.797172, -0.070655], [5.777107, -0.061025, 28.371198], [5.893574, -0.171332, 36.65875], [6.014263, -0.273038, 44.866153], [3.003299, 2.708235, 28.377192], [3.131574, 2.590668, 36.65875], [3.257957, 2.493728, 44.88409], [3.17196, 5.222132, 26.153392], [3.259131, 5.090142, 34.482768], [3.382287, 4.991174, 42.705508], [5.623084, 2.407153, 26.147645], [5.758468, 2.290513, 34.436564], [5.878637, 2.190381, 42.661142], [2.826071, 0.267072, 22.135003], [2.871497, 0.192898, 30.574724], [3.004017, 0.091194, 38.834734], [3.104759, 0.007887, 47.062242], [0.380477, 2.994144, 30.618389], [0.504681, 2.890823, 38.880937], [0.639689, 2.797739, 47.099803]]}}, "run_times": ["r²SCAN relaxation of a strained layer in the DFT code, 4 runs (20 atoms): 34 to 191 s each on 16 vCPUs (AMD EPYC, Intel Xeon).", "r²SCAN bands and permittivity of a strained layer in the DFT code, 2 runs (20 atoms): 68 to 154 s each on 16 vCPUs (AMD EPYC, Intel Xeon).", "r²SCAN, HSE06, dielectric-dependent hybrid and spin–orbit levels of a strained layer in the DFT code, 2 runs (20 atoms): 135 to 241 s each on 16 vCPUs (AMD EPYC, Intel Xeon).", "r²SCAN relaxation of the superlattice (120 atoms): 295 s on 16 vCPUs (Intel Xeon)."]}